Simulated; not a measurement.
{"series": "The ions of Nb(SH)ₙ, in the gas", "what_changes": "the number of SH ligands, n", "about": "These values are gathered from the members' own records, and the series may have further members that aren't given here. A pair of members is compared in the methods that have both. The methods disagree on it if two put it in opposite orders, each by more than any stated margin, and it's otherwise too close to tell if one is within that margin. Signs are counted likewise. A percentage is null where the mean size is within the margin. Agreement between methods doesn't show that they're right.", "quantities": [{"quantity": "the vertical ionisation energy, in eV", "methods_and_checks": ["Single points in PySCF, in a triple-zeta basis with diffuse functions (quadruple zeta for CCSD(T)), on ωB97X-D3(BJ) structures, with a shared spin–orbit shift and, unless the value is vertical, zero-point energy. A member may never have been made. The check that follows covers only the members that are marked as within it. On 24 measured vertical ionisation energies of transition metals' compounds (d⁰ and d¹⁰ halides and oxides, metallocenes and two carbonyls), ωB97M-V is off by a mean of 0.22 eV (2.3%), which passes the limit of 5% that was set beforehand, as do its trends."], "members": [{"member": "Nb(SH)", "ωB97M-V": 6.93, "PBE0-D3(BJ)": 7.08, "r²SCAN-D4": 7.15, "B2GP-PLYP-D3(BJ)": 6.95, "CCSD(T)": 7.05}, {"member": "Nb(SH)2", "ωB97M-V": 7.65, "PBE0-D3(BJ)": 7.71, "r²SCAN-D4": 7.69, "B2GP-PLYP-D3(BJ)": 7.66, "CCSD(T)": 7.78}, {"member": "Nb(SH)3", "ωB97M-V": 7.87, "PBE0-D3(BJ)": 7.81, "r²SCAN-D4": 7.7, "B2GP-PLYP-D3(BJ)": 7.67, "CCSD(T)": 7.79}, {"member": "Nb(SH)4", "ωB97M-V": 7.9, "PBE0-D3(BJ)": 7.79, "r²SCAN-D4": 7.61, "B2GP-PLYP-D3(BJ)": 7.57, "CCSD(T)": 7.71}, {"member": "Nb(SH)5", "ωB97M-V": 9.09, "PBE0-D3(BJ)": 8.85, "r²SCAN-D4": 8.73, "B2GP-PLYP-D3(BJ)": 8.96, "CCSD(T)": 9.05}], "agreement": {"margin": 0.05, "all methods": {"on_each_member's_sign": {"agree": 5, "disagree": 0}, "on_each_pair's_order": {"agree": 7, "disagree": 1, "too_close_to_tell": 2}}, "PBE0-D3(BJ) against ωB97M-V": {"on_each_member's_sign": {"agree": 5, "disagree": 0}, "on_each_pair's_order": {"agree": 9, "disagree": 0, "too_close_to_tell": 1}, "mean_difference": -0.04, "mean_absolute_difference_as_percent_of_the_mean_size": 1.6, "mean_absolute_difference_in_changes_between_members_as_percent_of_their_mean_size": 20.8}, "r²SCAN-D4 against ωB97M-V": {"on_each_member's_sign": {"agree": 5, "disagree": 0}, "on_each_pair's_order": {"agree": 7, "disagree": 1, "too_close_to_tell": 2}, "mean_difference": -0.112, "mean_absolute_difference_as_percent_of_the_mean_size": 2.7, "mean_absolute_difference_in_changes_between_members_as_percent_of_their_mean_size": 32.6}, "B2GP-PLYP-D3(BJ) against ωB97M-V": {"on_each_member's_sign": {"agree": 5, "disagree": 0}, "on_each_pair's_order": {"agree": 7, "disagree": 1, "too_close_to_tell": 2}, "mean_difference": -0.126, "mean_absolute_difference_as_percent_of_the_mean_size": 1.7, "mean_absolute_difference_in_changes_between_members_as_percent_of_their_mean_size": 19.9}, "CCSD(T) against ωB97M-V": {"on_each_member's_sign": {"agree": 5, "disagree": 0}, "on_each_pair's_order": {"agree": 7, "disagree": 1, "too_close_to_tell": 2}, "mean_difference": -0.012, "mean_absolute_difference_as_percent_of_the_mean_size": 1.4, "mean_absolute_difference_in_changes_between_members_as_percent_of_their_mean_size": 18.4}}}, {"quantity": "the adiabatic ionisation energy, in eV", "methods_and_checks": ["Single points in PySCF, in a triple-zeta basis with diffuse functions (quadruple zeta for CCSD(T)), on ωB97X-D3(BJ) structures, with a shared spin–orbit shift and, unless the value is vertical, zero-point energy. A member may never have been made. Each ion has the lowest form that any start reached. Other isomers weren't searched for, and may lie lower. The check that follows covers only the members that are marked as within it. On 23 measured adiabatic ionisation energies of transition metals' compounds (small oxides, carbonyls, Cp compounds and three monofluorides), ωB97M-V is off by a mean of 0.22 eV (2.9%), which passes the limit of 5% that was set beforehand, as do its trends."], "members": [{"member": "Nb(SH)", "ωB97M-V": 6.91, "PBE0-D3(BJ)": 7.06, "r²SCAN-D4": 7.13, "B2GP-PLYP-D3(BJ)": 6.94, "CCSD(T)": 7.03}, {"member": "Nb(SH)2", "ωB97M-V": 7.35, "PBE0-D3(BJ)": 7.29, "r²SCAN-D4": 7.22, "B2GP-PLYP-D3(BJ)": 7.2, "CCSD(T)": 7.33}, {"member": "Nb(SH)3", "ωB97M-V": 7.45, "PBE0-D3(BJ)": 7.37, "r²SCAN-D4": 7.27, "B2GP-PLYP-D3(BJ)": 7.22, "CCSD(T)": 7.35}, {"member": "Nb(SH)4", "ωB97M-V": 7.44, "PBE0-D3(BJ)": 7.34, "r²SCAN-D4": 7.2, "B2GP-PLYP-D3(BJ)": 7.12, "CCSD(T)": 7.27}, {"member": "Nb(SH)5", "note": "Nb(SH)5⁺ has 1 new S–S contact at a bonding distance (2.07 Å). So this value isn't comparable with an intact ion's.", "ωB97M-V": 8.16, "PBE0-D3(BJ)": 8.21, "r²SCAN-D4": 8.39, "B2GP-PLYP-D3(BJ)": 8.49, "CCSD(T)": 8.48}], "agreement": {"margin": 0.05, "all methods": {"on_each_member's_sign": {"agree": 5, "disagree": 0}, "on_each_pair's_order": {"agree": 7, "disagree": 1, "too_close_to_tell": 2}}, "PBE0-D3(BJ) against ωB97M-V": {"on_each_member's_sign": {"agree": 5, "disagree": 0}, "on_each_pair's_order": {"agree": 8, "disagree": 0, "too_close_to_tell": 2}, "mean_difference": -0.008, "mean_absolute_difference_as_percent_of_the_mean_size": 1.2, "mean_absolute_difference_in_changes_between_members_as_percent_of_their_mean_size": 24.2}, "r²SCAN-D4 against ωB97M-V": {"on_each_member's_sign": {"agree": 5, "disagree": 0}, "on_each_pair's_order": {"agree": 7, "disagree": 0, "too_close_to_tell": 3}, "mean_difference": -0.02, "mean_absolute_difference_as_percent_of_the_mean_size": 2.7, "mean_absolute_difference_in_changes_between_members_as_percent_of_their_mean_size": 51.5}, "B2GP-PLYP-D3(BJ) against ωB97M-V": {"on_each_member's_sign": {"agree": 5, "disagree": 0}, "on_each_pair's_order": {"agree": 7, "disagree": 1, "too_close_to_tell": 2}, "mean_difference": -0.068, "mean_absolute_difference_as_percent_of_the_mean_size": 2.8, "mean_absolute_difference_in_changes_between_members_as_percent_of_their_mean_size": 60.0}, "CCSD(T) against ωB97M-V": {"on_each_member's_sign": {"agree": 5, "disagree": 0}, "on_each_pair's_order": {"agree": 7, "disagree": 1, "too_close_to_tell": 2}, "mean_difference": 0.03, "mean_absolute_difference_as_percent_of_the_mean_size": 2.0, "mean_absolute_difference_in_changes_between_members_as_percent_of_their_mean_size": 46.2}}}, {"quantity": "the adiabatic electron affinity, in eV", "methods_and_checks": ["Single points in PySCF, in a triple-zeta basis with diffuse functions (quadruple zeta for CCSD(T)), on ωB97X-D3(BJ) structures, with a shared spin–orbit shift and, unless the value is vertical, zero-point energy. A member may never have been made. Each ion has the lowest form that any start reached. Other isomers weren't searched for, and may lie lower. The check that follows covers only the members that are marked as within it. On 36 measured adiabatic electron affinities of transition metals' compounds (mostly oxides and carbonyls, with only two halides), ωB97M-V is off by a mean of 0.20 eV (9.8%), which passes the limit of 12% that was set beforehand, as do its trends."], "members": [{"member": "Nb(SH)", "note": "The methods disagree on the spin of Nb(SH)⁻: the sextet is lower in PBE0-D3(BJ) and r²SCAN-D4, by up to 0.22 eV. The relaxed Nb(SH)⁻ is taken as the quartet in every method. In the reference determinant of CCSD(T), Nb(SH)⁻ is a mixture of spins (⟨S²⟩ is 4.10, against 3.75 for a pure quartet), which makes CCSD(T) and B2GP-PLYP-D3(BJ) less sure.", "ωB97M-V": 0.93, "PBE0-D3(BJ)": 0.73, "r²SCAN-D4": 0.69, "B2GP-PLYP-D3(BJ)": 0.84, "CCSD(T)": 1.05}, {"member": "Nb(SH)2", "note": "The triplet of Nb(SH)2⁻ lies too close to its quintet to be sure of its spin.", "ωB97M-V": 1.43, "PBE0-D3(BJ)": 1.49, "r²SCAN-D4": 1.46, "B2GP-PLYP-D3(BJ)": 1.38, "CCSD(T)": 1.45}, {"member": "Nb(SH)3", "note": "Nb(SH)3⁻ has 1 stretched or broken S–H bond (3.14 Å) and 1 new Nb–H contact at a bonding distance (1.78 Å). So this value isn't comparable with an intact ion's. In ωB97M-V the neutral is 0.48 eV lower at the anion's structure than at its own, so it has a lower form.", "ωB97M-V": 3.12, "PBE0-D3(BJ)": 3.02, "r²SCAN-D4": 3.1, "B2GP-PLYP-D3(BJ)": 3.29, "CCSD(T)": 3.32}, {"member": "Nb(SH)4", "note": "The singlet of Nb(SH)4⁻ lies too close to its triplet to be sure of its spin.", "ωB97M-V": 1.97, "PBE0-D3(BJ)": 1.81, "r²SCAN-D4": 1.72, "B2GP-PLYP-D3(BJ)": 1.69, "CCSD(T)": 1.84}, {"member": "Nb(SH)5", "ωB97M-V": 3.17, "PBE0-D3(BJ)": 2.94, "r²SCAN-D4": 2.82, "B2GP-PLYP-D3(BJ)": 2.78, "CCSD(T)": 2.99}], "agreement": {"margin": 0.05, "all methods": {"on_each_member's_sign": {"agree": 5, "disagree": 0}, "on_each_pair's_order": {"agree": 9, "disagree": 0, "too_close_to_tell": 1}}, "PBE0-D3(BJ) against ωB97M-V": {"on_each_member's_sign": {"agree": 5, "disagree": 0}, "on_each_pair's_order": {"agree": 9, "disagree": 0, "too_close_to_tell": 1}, "mean_difference": -0.126, "mean_absolute_difference_as_percent_of_the_mean_size": 7.1, "mean_absolute_difference_in_changes_between_members_as_percent_of_their_mean_size": 11.0}, "r²SCAN-D4 against ωB97M-V": {"on_each_member's_sign": {"agree": 5, "disagree": 0}, "on_each_pair's_order": {"agree": 9, "disagree": 0, "too_close_to_tell": 1}, "mean_difference": -0.166, "mean_absolute_difference_as_percent_of_the_mean_size": 8.4, "mean_absolute_difference_in_changes_between_members_as_percent_of_their_mean_size": 16.0}, "B2GP-PLYP-D3(BJ) against ωB97M-V": {"on_each_member's_sign": {"agree": 5, "disagree": 0}, "on_each_pair's_order": {"agree": 9, "disagree": 0, "too_close_to_tell": 1}, "mean_difference": -0.128, "mean_absolute_difference_as_percent_of_the_mean_size": 9.2, "mean_absolute_difference_in_changes_between_members_as_percent_of_their_mean_size": 21.9}, "CCSD(T) against ωB97M-V": {"on_each_member's_sign": {"agree": 5, "disagree": 0}, "on_each_pair's_order": {"agree": 9, "disagree": 0, "too_close_to_tell": 1}, "mean_difference": 0.006, "mean_absolute_difference_as_percent_of_the_mean_size": 6.1, "mean_absolute_difference_in_changes_between_members_as_percent_of_their_mean_size": 16.4}}}, {"quantity": "the peak of the total cross section for ionisation by electrons, in Å²", "methods_and_checks": ["The binary-encounter-Bethe (BEB) model, on PySCF's Hartree–Fock orbitals with its threshold moved to DFT's ionisation energy, or on G₀W₀'s levels from ωB97X-D3(BJ). Both have core potentials beyond Ne. On 1 measured peak cross section of a transition metal's compound, BEB on Hartree–Fock's levels is off by 0.30 Å² (2.0%), but that is too few to judge."], "members": [{"member": "Nb(SH)", "BEB on Hartree–Fock's levels": 10.6, "BEB on G₀W₀'s levels": 12.2}, {"member": "Nb(SH)2", "BEB on Hartree–Fock's levels": 13.3, "BEB on G₀W₀'s levels": 15.1}, {"member": "Nb(SH)3", "BEB on Hartree–Fock's levels": 16.6, "BEB on G₀W₀'s levels": 18.9}, {"member": "Nb(SH)4", "BEB on Hartree–Fock's levels": 19.8, "BEB on G₀W₀'s levels": 22.7}, {"member": "Nb(SH)5", "BEB on Hartree–Fock's levels": 23.4, "BEB on G₀W₀'s levels": 27.0}], "agreement": {"BEB on G₀W₀'s levels against BEB on Hartree–Fock's levels": {"on_each_member's_sign": {"agree": 5, "disagree": 0}, "on_each_pair's_order": {"agree": 10, "disagree": 0}, "mean_difference": 2.44, "mean_absolute_difference_as_percent_of_the_mean_size": 14.6, "mean_absolute_difference_in_changes_between_members_as_percent_of_their_mean_size": 15.9}}}, {"quantity": "the mean static electronic polarisability, in Å³", "methods_and_checks": ["ωB97M-V without its VV10 term, in PySCF, with all electrons in x2c-TZVPPall and diffuse functions. The polarisability is the electronic part alone, from the dipole in small static fields. The check that follows covers only the members that are marked as within it. On 16 measured polarisabilities (of hydrides, halides, three metallocenes and OsO4), ωB97M-V is off by a mean of 0.31 Å³ (3.6%), which passes the limit of 6% that was set beforehand, as do its trends."], "members": [{"member": "Nb(SH)", "ωB97M-V": 15.4}, {"member": "Nb(SH)2", "ωB97M-V": 14.6}, {"member": "Nb(SH)3", "ωB97M-V": 17.2}, {"member": "Nb(SH)4", "ωB97M-V": 20.2}, {"member": "Nb(SH)5", "ωB97M-V": 24.3}]}]}